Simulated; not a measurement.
{"formula": "C16H13NO2", "space_group": "P-1", "property": "relaxed structure and formation energy", "method": {"name": "r²SCAN+rVV10", "program": "dft", "known_error": "On molecular and organic crystals with hydrogen in our tests, none with a Hubbard U, it put 14 formation energies 0.1 eV per atom below their measured enthalpies, and made volumes 5% too small, on average. Its competing phases and elements may have used any of our builds. Put on one zero, their energies agreed within 0.13 meV per atom in nine of ten, but about one magnetic run in fifty ended in another state."}, "notes": ["The hull is built from a list of measured and predicted phases of these elements, in the same method. Most of those were relaxed by a learned potential and then loosely by DFT, which in a few left the potential's cell as it was.", "The formation energy leaves out zero-point energy, which matters with so much hydrogen.", "The cohesive energy is relative to free atoms, and not to free molecules.", "An organic compound can lie far above the hull and still keep, since its bonds change only over high barriers.", "The groups are judged by their atoms' distances, and leave out bonds to metals.", "A label such as C1 counts that element's sites, in the structure's order.", "The formation energy is relative to graphite, H₂ molecules, O₂ molecules and N₂ molecules.", "Our list of phases has no other structure of this formula, so none was compared.", "In a crystal of molecules, the gap in r²SCAN+rVV10 was typically 35 to 45% narrower than by G₀W₀ in our tests."], "structure": {"cell": {"a": 7.781, "b": 7.749, "c": 10.257, "alpha": 74.54, "beta": 88.53, "gamma": 77.63}, "sites": [["C", "2i", 0.0127, 0.2194, 0.3872], ["C", "2i", 0.0336, 0.2771, 0.5025], ["C", "2i", 0.0442, 0.0744, 0.8461], ["C", "2i", 0.1363, 0.8149, 0.1634], ["C", "2i", 0.1497, 0.1089, 0.1877], ["C", "2i", 0.1636, 0.1617, 0.3188], ["C", "2i", 0.17, 0.7774, 0.6604], ["C", "2i", 0.1756, 0.7698, 0.8103], ["C", "2i", 0.1986, 0.2807, 0.5486], ["C", "2i", 0.1935, 0.6393, 0.1488], ["C", "2i", 0.2525, 0.9203, 0.183], ["C", "2i", 0.3291, 0.1646, 0.3662], ["C", "2i", 0.3475, 0.2238, 0.4802], ["C", "2i", 0.3743, 0.5711, 0.1507], ["C", "2i", 0.4322, 0.8542, 0.1825], ["C", "2i", 0.4913, 0.6781, 0.1662], ["H", "2i", 0.0826, 0.6766, 0.4449], ["H", "2i", 0.1017, 0.5588, 0.1331], ["H", "2i", 0.16, 0.6361, 0.8734], ["H", "2i", 0.2107, 0.3268, 0.6381], ["H", "2i", 0.1973, 0.2112, -0.0007], ["H", "2i", 0.2119, 0.9012, 0.6019], ["H", "2i", 0.263, 0.6601, 0.6408], ["H", "2i", 0.2974, 0.7969, 0.8425], ["H", "2i", 0.3682, 0.3741, 0.8365], ["H", "2i", 0.4224, 0.4355, 0.1368], ["H", "2i", 0.4449, 0.1218, 0.3121], ["H", "2i", 0.477, 0.2256, 0.5157], ["H", "2i", 0.4726, 0.0653, 0.8103], ["O", "2i", 0.1833, 0.1187, 0.8646], ["O", "2i", 0.1963, 0.2497, 0.0835], ["N", "2i", 0.0313, 0.908, 0.8339]], "relaxed_in": "r²SCAN+rVV10", "before_relaxation": {"source": "a measured one from the Crystallography Open Database", "space_group": "P-1", "cell": {"a": 7.905, "b": 7.914, "c": 10.437, "alpha": 78.41, "beta": 87.47, "gamma": 76.97}, "sites": [["C", "2i", 0.0102, 0.2186, 0.3875], ["C", "2i", 0.0313, 0.2739, 0.504], ["C", "2i", 0.0438, 0.0713, 0.8465], ["C", "2i", 0.134, 0.8177, 0.1602], ["C", "2i", 0.15, 0.104, 0.1879], ["C", "2i", 0.1613, 0.1612, 0.3178], ["C", "2i", 0.1684, 0.7772, 0.6584], ["C", "2i", 0.1711, 0.7712, 0.8043], ["C", "2i", 0.1915, 0.2753, 0.5479], ["C", "2i", 0.1906, 0.6443, 0.1461], ["C", "2i", 0.2497, 0.919, 0.1794], ["C", "2i", 0.3221, 0.1648, 0.3629], ["C", "2i", 0.3379, 0.2212, 0.4782], ["C", "2i", 0.3663, 0.5743, 0.1483], ["C", "2i", 0.426, 0.8508, 0.1784], ["C", "2i", 0.482, 0.6772, 0.1633], ["H", "2i", 0.0664, 0.6892, 0.4471], ["H", "2i", 0.112, 0.5767, 0.1354], ["H", "2i", 0.1578, 0.6564, 0.852], ["H", "2i", 0.201, 0.3133, 0.6255], ["H", "2i", 0.2043, 0.207, 0.0196], ["H", "2i", 0.2062, 0.8815, 0.6123], ["H", "2i", 0.249, 0.674, 0.638], ["H", "2i", 0.2807, 0.7909, 0.8294], ["H", "2i", 0.3994, 0.3719, 0.8367], ["H", "2i", 0.4079, 0.4575, 0.1397], ["H", "2i", 0.4211, 0.1288, 0.3151], ["H", "2i", 0.4466, 0.2224, 0.5081], ["H", "2i", 0.4953, 0.0809, 0.8125], ["O", "2i", 0.181, 0.114, 0.8613], ["O", "2i", 0.2007, 0.236, 0.091], ["N", "2i", 0.0286, 0.9089, 0.8344]]}}, "values": {"formation_energy_eV_per_atom": -0.139, "energy_above_hull_meV_per_atom": 169, "cohesive_energy_eV_per_atom": 5.27, "band_gap_eV": 3.63, "gap_is_direct": false, "least_direct_gap_eV": 3.71, "density_g_per_cm3": 1.43, "volume_Å3_per_atom": 9.09, "magnetic_order": "none", "covalent_groups_of_non_metals_per_formula_unit": {"C16H13NO2": 1}, "dimensions_of_bonding": 0, "is_polar": false, "nearest_neighbours_Å": {"H–O": 0.99, "C–H": 1.08, "C–O": 1.24, "C–N": 1.35, "C–C": 1.38}, "neighbours": {"C1, C4, C6 and C11": "3 C at 1.38 to 1.52 Å", "C2, C9, C10, C12, C13, C14, C15 and C16": "1 H at 1.08 to 1.09 Å and 2 C at 1.38 to 1.40 Å (C–C–C 118 to 122°)", "C3": "1 O at 1.24 Å, 1 N at 1.35 Å and 1 C at 1.47 Å", "C5": "1 O at 1.41 Å, 1 N at 1.47 Å and 2 C at 1.52 Å", "C7": "2 H at 1.09 and 1.10 Å (107° apart) and 2 C at 1.51 and 1.52 Å (C–C–C 111°)", "C8": "2 H at 1.09 and 1.10 Å (108° apart), 1 N at 1.44 Å and 1 C at 1.52 Å (N–C–C 108°)", "H1, H2, H3, H4, H6, H7, H8, H9, H10, H11, H12 and H13": "1 C at 1.08 to 1.10 Å", "H5": "1 O at 0.99 Å, facing 1 O at 1.73 Å (O–H···O 172°)", "O1": "1 C at 1.24 Å", "O2": "1 H at 0.99 Å and 1 C at 1.41 Å", "N": "3 C (1 at 1.35, 1 at 1.44 and 1 at 1.47 Å)"}, "lowest_mixture_of_other_formulas": [{"formula": "C", "share_of_atoms": 0.453}, {"formula": "CH4", "space_group": "I-43m", "share_of_atoms": 0.234, "formation_energy_eV_per_atom": -0.258, "structure_is_from": "the Materials Project"}, {"formula": "NH3·H2O", "space_group": "Pbca", "share_of_atoms": 0.219, "formation_energy_eV_per_atom": -0.675}, {"formula": "H2O", "space_group": "R-3", "share_of_atoms": 0.094, "formation_energy_eV_per_atom": -1.067, "structure_is_from": "the Materials Project"}], "energy_above_that_mixture_meV_per_atom": 169}, "measured": ["Measured at an unlisted temperature: a = 7.905 Å, b = 7.914 Å, c = 10.437 Å, α = 78.41°, β = 87.47° and γ = 76.97° (Selvakumar and Ramanathan, Organic & biomolecular chemistry, 2011; COD 7152065). The relaxed volume is 6.6% smaller. In the measured cell, the relaxed fractional coordinates put every atom but H within 0.12 Å of its measured place, and every H within 0.27 Å. A measured place of H is often rough, above all where it was found with X-rays, which hardly see H and put it too near the atom that it is bonded to.", "Measured: volume 8.84 Å³/atom (150 K, diffraction)."], "notes_on_the_results": {"notes": ["DFT reaches this structure both by itself and after a learned potential has taken the relaxation's first steps. No distortion of lower symmetry was looked for, except any that an order of spins or orbitals brings, so the crystal may be unstable against one.", "Its volume ends 7% smaller than in the measured structure from which it began. The calculation leaves out thermal and zero-point expansion.", "The strongest bonds, judged by their lengths, form separate C₁₆H₁₃O₂N groups, and the shortest contact between those is H–O at 1.73 Å. Between atoms other than H it is O–O at 2.71 Å.", "No moments survive from a start with parallel spins.", "The band gap is indirect, from the zone-boundary point k = (0, 0, 0.5) to the zone-boundary point k = (0.5, 0, −0.5). The least direct gap lies at the zone-boundary point k = (0.5, 0, −0.5). Here k is in the reciprocal axes of the conventional cell."]}, "run_times": {"relaxation_and_ground_state": ["The learned potential PET-MAD, first guess at the structure, which DFT may not use (64 atoms): 60 s on 4 vCPUs (AMD EPYC).", "r²SCAN+rVV10 single point, 2 runs (64 atoms, 18 k-points, spin-polarised): 8 to 22 s each on 16 vCPUs (AMD EPYC).", "r²SCAN+rVV10 relaxation, 5 runs (64 atoms): from 8 s (18 k-points, 2 steps) to 26 s (18 k-points, 14 steps) on 16 vCPUs (AMD EPYC), summing to 87 s.", "r²SCAN+rVV10 single point with band energies, 2 runs (64 atoms, 18 k-points): 13 s (bands at 24 k-points) and 21 s (bands at 54 k-points) on 16 vCPUs (AMD EPYC).", "Together these used 44 vCPU-minutes."]}}